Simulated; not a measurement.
{"formula": "WO2F", "space_group": "Pc", "property": "magnetic ground state among collinear orders", "method": {"name": "r²SCAN+U (U = 3 eV on W)", "program": "dft", "known_error": "On oxides and halides with a U in our tests, it told rightly whether a magnet has a net moment or is an antiferromagnet in 158 of 184, missed measured ordered moments by 0.3 μB on average, and gave an order to 10 of 11 that really have none. Its competing phases and elements may have used any of our builds. Put on one zero, their energies agreed within 0.13 meV per atom in nine of ten, but about one magnetic run in fifty ended in another state."}, "notes": ["The moments are spins alone, and a site's is that within a sphere whose radius is about 0.4 of its atom's shortest bond. That holds only a third to three quarters of a 4d or 5d ion's spin.", "A label such as W1 counts that element's sites, in the structure's order.", "The values with spin–orbit coupling rest on a further run, with no atom moved and the spins started along c. All the others leave it out.", "The gap in r²SCAN+U may be too narrow, but a U on Mo or W can also open a gap in a crystal that is really a metal.", "The magnetic orders were compared without spin–orbit coupling, which is strong on W, and can change which is lowest.", "A U can give moments to a compound with one d electron that really has none, as it does the metal SrVO₃, and VO₂, whose ions really pair.", "With a U, an order of the d orbitals can distort a crystal far more than it really does."], "caution": "Some of these results are doubtful; see the notes after them.", "values": {"magnetic_order": "antiferromagnetic", "kind_of_order_is_decided_in_this_method": true, "net_moment_μB_per_formula_unit": 0.0, "site_moments_μB": {"W1": [0.29, -0.29], "W2": [0.45, -0.45], "O3": [0.04, -0.04], "O2": [0.07, -0.07]}, "with_spin_orbit": {"sizes_of_spin_moments_μB": {"W": {"from": 0.28, "to": 0.43}}}, "without_it_on_the_same_k_points": {"sizes_of_spin_moments_μB": {"W": {"from": 0.29, "to": 0.45}}}, "list_of_orders_from_another_structure_or_filling": [{"order": "spins opposed in half of the W–W pairs at 3.72 Å, none at 3.79 Å, half at 4.18 Å and all at 5.56 Å", "energy_meV_per_magnetic_atom": -3.9}, {"order": "parallel spins (0.5 μB on W)", "energy_meV_per_magnetic_atom": 0}, {"order": "spins opposed in none of the W–W pairs at 3.72 Å, half at 3.79 Å, all at 4.18 Å and all at 5.56 Å", "energy_meV_per_magnetic_atom": 1.6}, {"order": "spins opposed in half of the W–W pairs at 3.72 Å, none at 3.79 Å, half at 4.18 Å and none at 5.56 Å", "energy_meV_per_magnetic_atom": 5.1}, {"order": "the ground state's order (spins opposed in half of the W–W pairs at 3.72 Å, half at 3.79 Å, half at 4.18 Å and all at 5.56 Å)", "energy_meV_per_magnetic_atom": 18.3}]}, "structure": {"cell": {"a": 5.536, "b": 5.561, "c": 9.344, "beta": 126.29}, "sites": [["W", "2a", 0, 0.2233, 0], ["W", "2a", 0.4446, 0.2761, 0.4994], ["O", "2a", 0.1778, 0.0429, 0.4987], ["O", "2a", 0.2297, 0.25, 0.2543], ["O", "2a", 0.2395, 0.4558, 0.9977], ["O", "2a", 0.7143, 0.2511, 0.7456], ["F", "2a", 0.6878, 0.0219, 0.0011], ["F", "2a", 0.7453, 0.4992, 0.0024]], "relaxed_in": "r²SCAN+U (U = 3 eV on W)", "starting_structure": "a calculated one from the Alexandria database"}, "ground_state": {"method": "r²SCAN+U", "program": "dft", "energy_above_hull_meV_per_atom": 0}, "notes_on_the_results": {"notes": ["By their coarse meshes of k-points, the list's energies can be several meV off.", "The runs in the list of orders had another structure, spin state or filling of the orbitals than the ground state, so their energies don't measure the coupling of its spins.", "The crystal's structure is within 0.1 Å of space group Pmn2_1.", "The crystal's relaxation began in space group Cc with 8 atoms in the primitive cell, and didn't keep that symmetry.", "The lowest calculated mixture of competing phases rests on the fitted energy of W, with which that metal's compounds are usually off by 0.1 eV for each of its atoms, and seldom by over 0.3. Alloys and other metal-rich compounds of W are left out in r²SCAN+U, and one of them might lower the mixture.", "Spins are opposed in half of the W1–W2 pairs at 3.72 Å and in half at 3.79 Å. The pairs that O or F bridges at over 140° are W–O–W at 3.72 Å (165 to 171°) and 3.79 Å (179°), half opposed; and W–F–W at 4.14 Å (162 to 170°), half opposed.", "This is the lowest state found from 12 collinear starts. The list's distances and energies, per W, are from rougher runs with fewer k-points, on the structure to which parallel spins first relaxed. With the two compared states relaxed and with the full k-points, this state lies 3.3 meV per W below parallel spins. The order that is lowest in the list ends 13.9 meV per W above this one. The list leaves out further states, from +11.1 up.", "This order ends lower than in the list, after a relaxation that shifts atoms by up to 0.32 Å.", "Parallel spins gain 67 meV per W by a distortion that changes the crystal's symmetry, to which an opposed order led, and the comparison allows for that.", "The electrons with a U may settle in several states, and this is the lowest that a search found in this cell. The orbitals with a U have less symmetry than the starting structure, and the atoms were free to follow.", "The ground state's band edges weren't searched for again with spin–orbit coupling, so its gap with that may be too wide."]}}